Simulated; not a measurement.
{"formula": "CsCu(SO4)2", "space_group": "P-1", "property": "electric field gradients and quadrupole couplings", "method": {"name": "r²SCAN", "program": "dft", "known_error": "In our tests on 74 crystals, 83 quadrupole couplings of various elements lay typically 10% from the measured ones, and within 25% four times in five, though small ones can be far off."}, "notes": ["The gradients are for atoms at rest. Vzz is the tensor's principal value of largest size. A coupling is the size of eQVzz/h, for the isotope's tabulated quadrupole moment Q (Stone, IAEA, INDC(NDS)-0833, 2021). A site's number counts its element's sites in the structure's order.", "The remaining notes are on the crystal's structure and ground state.", "In our tests on oxides and fluorides of Cu or Ag that is beyond divalent, the gap in r²SCAN was typically 45 to 65% narrower than HSE06's, which may itself be too wide."], "caution": "Some of these results are doubtful; see the notes after them.", "values": {"sites": {"Cs": {"Vzz_1e21_V_per_m2": 9.23, "asymmetry": 0.79, "isotope": "133Cs", "quadrupole_coupling_size_MHz": 0.765, "highest_NQR_line_MHz": 0.153}, "Cu": {"Vzz_1e21_V_per_m2": -15.9, "asymmetry": 0.02, "Vzz_axis": "at 78° to its shortest bond (to O)", "isotope": "63Cu", "quadrupole_coupling_size_MHz": 84.6, "highest_NQR_line_MHz": 42.3}, "S": {"Vzz_1e21_V_per_m2": -3.88, "asymmetry": 0.83, "isotope": "33S", "quadrupole_coupling_size_MHz": 6.52, "highest_NQR_line_MHz": 3.62}, "O1": {"Vzz_1e21_V_per_m2": 14.7, "asymmetry": 0.68, "isotope": "17O", "quadrupole_coupling_size_MHz": 9.13, "highest_NQR_line_MHz": 2.55}, "O2": {"Vzz_1e21_V_per_m2": 14.2, "asymmetry": 0.92, "isotope": "17O", "quadrupole_coupling_size_MHz": 8.8, "highest_NQR_line_MHz": 2.36}, "O3": {"Vzz_1e21_V_per_m2": 12.1, "asymmetry": 0.19, "isotope": "17O", "quadrupole_coupling_size_MHz": 7.47, "highest_NQR_line_MHz": 2.22}, "O4": {"Vzz_1e21_V_per_m2": 12.0, "asymmetry": 0.29, "isotope": "17O", "quadrupole_coupling_size_MHz": 7.42, "highest_NQR_line_MHz": 2.19}}}, "structure": {"cell": {"a": 4.334, "b": 5.15, "c": 9.213, "alpha": 70.51, "beta": 84.83, "gamma": 69.44}, "sites": [["Cs", "1a", 0, 0, 0], ["Cu", "1g", 0, 0.5, 0.5], ["S", "2i", 0.4067, 0.6623, 0.6931], ["O", "2i", 0.1976, 0.7162, 0.5567], ["O", "2i", 0.2465, 0.5384, 0.3239], ["O", "2i", 0.3027, 0.4999, 0.8386], ["O", "2i", 0.5968, 0.0508, 0.3155]], "relaxed_in": "r²SCAN", "starting_structure": "a calculated one from the Alexandria database"}, "ground_state": {"method": "r²SCAN", "program": "dft", "energy_above_hull_meV_per_atom": 30, "magnetic_order": "none"}, "notes_on_the_results": {"notes": ["By Löwdin's projections, Cu's d orbitals hold 9.15 electrons, and dxy + dx²−y² − (dxz + dyz)/2 − dz² is −0.71, with z along the axis of Vzz. These counts move charge from anions to cations, so they compare only between sites with like neighbours, and to about 0.03 electron. A positive imbalance makes Vzz more positive, but uneven p orbitals, which aren't counted, often outweigh it.", "Where the asymmetry is near 1, Vzz's sign and axis say little.", "The remaining notes are on the crystal's structure and ground state.", "The crystal's relaxation moved far from the starting structure."]}, "run_times": {"this_property": ["r²SCAN single point with electric field gradients (12 atoms, 224 k-points): 10 s on 16 vCPUs (Intel Xeon).", "r²SCAN single point (12 atoms, 224 k-points): 18 s on 16 vCPUs (Intel Xeon).", "Together these used 7.5 vCPU-minutes."]}}